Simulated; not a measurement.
{"formula": "Ce2TiO5", "space_group": "Pnma", "property": "magnetic ground state among collinear orders", "method": {"name": "r²SCAN+U (U = 1 eV on Ce and 1.4 eV on Ti)", "program": "dft", "known_error": "On oxides and halides of Ce and uranium we have tested it on only two measured magnets, which are too few to give its error."}, "notes": ["The moments are spins alone, and a site's is that within a sphere whose radius is about 0.4 of its atom's shortest bond.", "A label such as Ce1 counts that element's sites, in the structure's order.", "The electrons with a U may settle in several states, and this is the lowest that a search found in this cell. The moment on Ce is the spin alone, without the orbital moment, which opposes the spin and is usually larger.", "In our tests on UO₂, CeO₂ and CeF₃, the gap in r²SCAN+U was about 1 to 3 eV too narrow (against the measured gaps in Chen and Kaltsoyannis, J. Phys. Chem. C 126, 11426, 2022; Lukens et al., Chemical Science, 2023; and Itoh et al., Journal of Luminescence, 2009)."], "caution": "Some of these results are doubtful; see the notes after them.", "values": {"magnetic_order": "ferromagnetic", "kind_of_order_is_decided_in_this_method": false, "net_moment_μB_per_formula_unit": 2.0, "magnetisation_T": 0.19, "site_moments_μB": {"Ce1": 0.94, "Ce2": 0.94}, "list_of_orders": [{"order": "spins opposed in half of the Ce2–Ce2 pairs at 3.80 Å, none of the Ce1–Ce1 pairs at 5.49 Å and none of the Ce2–Ce2 pairs at 6.98 Å", "energy_meV_per_magnetic_atom": -0.2}, {"order": "spins opposed in half of the Ce2–Ce2 pairs at 3.80 Å, all of the Ce1–Ce1 pairs at 5.49 Å and all of the Ce2–Ce2 pairs at 6.98 Å", "energy_meV_per_magnetic_atom": -0.2}, {"order": "spins opposed in half of the Ce2–Ce2 pairs at 3.80 Å, none of the Ce1–Ce1 pairs at 5.49 Å and all of the Ce2–Ce2 pairs at 6.98 Å", "energy_meV_per_magnetic_atom": -0.2}, {"order": "spins opposed in all of the Ce2–Ce2 pairs at 3.80 Å, none of the Ce1–Ce1 pairs at 5.49 Å and none of the Ce2–Ce2 pairs at 6.98 Å", "energy_meV_per_magnetic_atom": 0.0}, {"order": "parallel spins", "energy_meV_per_magnetic_atom": 0}]}, "structure": {"cell": {"a": 10.876, "b": 3.873, "c": 11.47}, "sites": [["Ce", "4c", 0.1009, 0.25, 0.2169], ["Ce", "4c", 0.1364, 0.25, 0.5595], ["Ti", "4c", 0.1872, 0.25, 0.8752], ["O", "4c", 0.0281, 0.25, 0.8377], ["O", "4c", 0.2265, 0.25, 0.0362], ["O", "4c", 0.2656, 0.25, 0.3786], ["O", "4c", 0.2724, 0.25, 0.7304], ["O", "4c", 0.4933, 0.25, 0.1035]], "relaxed_in": "r²SCAN+U (U = 1 eV on Ce and 1.4 eV on Ti)", "starting_structure": "a calculated one from the Materials Project"}, "ground_state": {"method": "r²SCAN+U", "program": "dft", "energy_above_hull_meV_per_atom": 0}, "notes_on_the_results": {"notes": ["By their coarse meshes of k-points, the list's energies can be several meV off.", "The lowest orders that were compared lie within 1 meV per magnetic atom of each other, so in this method the crystal would order only below about 10 K, if at all, unless other pairs of spins couple more strongly.", "The magnetic order is undecided, since the lowest states are too close to rank with confidence. One of them has opposed spins and no net moment, and the values are for another.", "This is the lowest state found from 54 collinear starts. The list's distances and energies, per Ce, are from rougher runs with fewer k-points, on the structure relaxed from parallel spins. The differences below zero are too small for those runs to tell, and the lowest had no final run. The list leaves out further states, from −0.2 up."]}}